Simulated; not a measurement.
{"formula": "LaCu4Al6", "space_group": "P-6m2", "property": "plasma frequency and Fermi velocity", "method": {"name": "r²SCAN", "program": "The DFT code and BoltzTraP2 26.3.1", "known_error": "In our tests on 28 metals, its plasma frequencies missed the measured ones by 13% in the median and were mostly too high, most of all in the magnets Fe and FeSn, at 1.7 and 2.6 times the measured."}, "notes": ["BoltzTraP2 interpolated the bands from 252 irreducible k-points. The sums over the Fermi surface are at 300 K, without spin–orbit coupling. The plasma frequency is Drude's, unscreened. All electrons are taken to have one mean free path λ, which isn't calculated. Correlations that make electrons heavier are left out."], "values": {"plasma_frequency_eV": 4.34, "rms_fermi_velocity_1e5_m_per_s": 6.82, "resistivity_times_mean_free_path_1e-16_ohm_m2": 19.2, "lowest_plasma_frequency_eV": 3.71, "highest_plasma_frequency_eV": 5.38, "resistivity_times_mean_free_path_along_best_axis_1e-16_ohm_m2": 13.3, "resistivity_times_mean_free_path_along_worst_axis_1e-16_ohm_m2": 24.6}, "structure": {"cell": {"a": 7.043, "c": 4.05}, "sites": [["La", "1a", 0, 0, 0], ["Cu", "1c", "1/3", "2/3", 0], ["Cu", "3k", 0.7899, 0.2101, 0.5], ["Al", "3j", 0.5348, 0.4652, 0], ["Al", "3k", 0.2032, 0.7968, 0.5]], "relaxed_in": "r²SCAN", "starting_structure": "a calculated one from the Alexandria database"}, "ground_state": {"method": "r²SCAN", "program": "dft", "energy_above_hull_meV_per_atom": 13, "magnetic_order": "none"}, "notes_on_the_results": {"notes": ["The plasma frequency is 3.71 eV in the ab plane and 5.38 along c, with a root mean square of 4.34. On their own k-mesh, these sums have 0.24 states per eV and atom at the Fermi level.", "The resistivity times λ is 24.6 × 10⁻¹⁶ Ω m² in the ab plane and 13.3 along c, with a harmonic mean of 19.2."]}, "run_times": {"this_property": ["r²SCAN single point with band energies (11 atoms, 360 k-points, bands at 56 k-points): 28 s on 4 vCPUs (AMD EPYC).", "r²SCAN single point with band energies, 4 runs (11 atoms, 360 k-points): from 13 s (bands at 126 k-points) to 18 s (bands at 252 k-points) on 16 vCPUs (AMD EPYC), summing to 66 s.", "BoltzTraP2, band interpolation and Boltzmann transport, 3 runs (11 atoms, 6 bands): from 9 s (56 irreducible k-points) to 12 s (252 irreducible k-points) on 4 vCPUs (AMD EPYC), summing to 31 s.", "Together these used 22 vCPU-minutes."]}}